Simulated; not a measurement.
{"formula": "Ti6RuAs2", "space_group": "P-62m", "property": "magnetic ground state among collinear orders", "method": {"name": "r²SCAN", "program": "dft", "known_error": "On metals with no moment on V to Ni or in an f shell in our tests, it told rightly whether a magnet has a net moment or is an antiferromagnet in 4 of 7, gave moments to 7 of 18 that have no magnetic order, and made weak magnets' moments several times too large. Its competing phases and elements may have used any of our builds. Put on one zero, their energies agreed within 0.13 meV per atom in nine of ten, but about one magnetic run in fifty ended in another state."}, "notes": ["The moments are spins alone, and a site's is that within a sphere whose radius is about 0.4 of its atom's shortest bond.", "A label such as Ti1 counts that element's sites, in the structure's order."], "caution": "Some of these results are doubtful; see the notes after them.", "structure": {"cell": {"a": 7.044, "c": 3.359}, "sites": [["Ti", "3f", 0.4135, 0, 0], ["Ti", "3g", 0.7409, 0, 0.5], ["Ru", "1a", 0, 0, 0], ["As", "2d", "1/3", "2/3", 0.5]], "relaxed_in": "r²SCAN", "starting_structure": "a calculated one from the Alexandria database"}, "values": {"magnetic_order": "ferromagnetic", "kind_of_order_is_decided_in_this_method": false, "net_moment_μB_per_formula_unit": 1.3, "magnetisation_T": 0.11, "site_moments_μB": {"Ti1": 0.08, "Ti2": 0.24, "Ru": -0.04}, "spin_polarisation_at_fermi_level_percent": -10, "list_of_orders": [{"order": "parallel spins", "energy_meV_per_magnetic_atom": 0}, {"order": "no moments", "energy_meV_per_magnetic_atom": 3.8}]}, "ground_state": {"method": "r²SCAN", "program": "dft", "energy_above_hull_meV_per_atom": 105}, "notes_on_the_results": {"notes": ["By their coarse meshes of k-points, the list's energies can be several meV off.", "The polarisation is averaged over about 0.1 eV, and is negative since it favours the minority spin.", "The magnetic order is undecided, since the lowest states are too close to rank with confidence. One of them has no moments, and the values are for another. DFT often gives a metal weak moments that the real one lacks, so this one's may not be real.", "This is the lowest state found from seven collinear starts. The list's distances and energies, per magnetic atom, are from rougher runs with fewer k-points, on the structure relaxed from parallel spins. With the two compared states relaxed and with the full k-points, the best other state lies 0.5 meV per magnetic atom higher. The atoms that count as magnetic here are half of the Ti."]}}